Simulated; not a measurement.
{"formula": "La3Au2Zn4", "space_group": "C2/m", "property": "Bader charges", "method": {"name": "r²SCAN, with Bader's analysis of the density", "program": "our DFT code", "known_error": "In our tests on over 100 crystals, our DFT code's and VASP's mean charges of an element differed by 0.01 e in the median, and by about 0.3 e at most, in perchlorates, where our DFT code's match a calculation with all the electrons."}, "notes": ["Sites are numbered by element in the order of the structure's list, and are given only where an element's atoms differ by 0.05 e or more.", "A Bader charge is not an oxidation state: in a salt it's usually smaller, and in an alloy it also counts how the atoms share the space.", "Our own script averages the atoms' charges, and gives any maximum of the density on a bond between two like atoms of a non-metal or metalloid to those atoms.", "Electrons between the atoms, as in an electride, count as an atom's unless the density has a maximum there.", "The values leave out spin–orbit coupling."], "structure": {"cell": {"a": 10.989, "b": 4.595, "c": 8.845, "beta": 111.56}, "sites": [["La", "2a", 0, 0, 0], ["La", "4i", 0.3281, 0, 0.3373], ["Au", "4i", 0.3938, 0, 0.7268], ["Zn", "4i", 0.0429, 0, 0.3821], ["Zn", "4i", 0.2728, 0, 0.9444]], "relaxed_in": "r²SCAN", "starting_structure": "a calculated one from the Alexandria database"}, "values": {"mean_charges_e": {"La": 1.47, "Au": -1.37, "Zn": -0.42}, "charges_of_unlike_sites_e": {"Zn1": -0.35, "Zn2": -0.49}, "mean_basin_volumes_Å3": {"La": 22.8, "Au": 28.8, "Zn": 20.4}}, "ground_state": {"method": "r²SCAN", "program": "our DFT code", "energy_above_hull_meV_per_atom": 13, "magnetic_order": "none"}, "run_times": {"this_property": ["Our DFT code, r²SCAN single point with Bader charges (9 atoms, 480 k-points): 16 s on 16 vCPUs (AMD EPYC)."]}}